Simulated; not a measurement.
{"formula": "GdMoC2", "space_group": "Pnma", "property": "plasma frequency and Fermi velocity", "method": {"name": "r²SCAN", "program": "The DFT code and BoltzTraP2 26.3.1", "known_error": "In our tests on 28 metals, its plasma frequencies missed the measured ones by 13% in the median and were mostly too high, most of all in the magnets Fe and FeSn, at 1.7 and 2.6 times the measured."}, "notes": ["BoltzTraP2 interpolated the bands from 5263 irreducible k-points. The sums over the Fermi surface are at 300 K, without spin–orbit coupling. The plasma frequency is Drude's, unscreened. All electrons are taken to have one mean free path λ, which isn't calculated. Correlations that make electrons heavier are left out.", "These are the figures of the magnetic order that is given, and can change much with that order.", "The remaining notes are on the crystal's structure and ground state.", "r²SCAN can choose the wrong magnetic order in a metal."], "caution": "The crystal's structure or ground state is in some doubt; see the notes after the results.", "structure": {"cell": {"a": 5.732, "b": 3.438, "c": 10.771}, "sites": [["Gd", "4c", 0.0861, 0.25, 0.1383], ["Mo", "4c", 0.4052, 0.25, 0.8904], ["C", "4c", 0.157, 0.25, 0.7519], ["C", "4c", 0.2161, 0.25, 0.4795]], "relaxed_in": "r²SCAN", "starting_structure": "a calculated one from the Materials Project"}, "values": {"plasma_frequency_eV": 2.89, "rms_fermi_velocity_1e5_m_per_s": 3.7, "resistivity_times_mean_free_path_1e-16_ohm_m2": 24.0, "lowest_plasma_frequency_eV": 2.5, "highest_plasma_frequency_eV": 3.4, "resistivity_times_mean_free_path_along_best_axis_1e-16_ohm_m2": 18.7, "resistivity_times_mean_free_path_along_worst_axis_1e-16_ohm_m2": 30.5}, "ground_state": {"method": "r²SCAN", "program": "dft", "energy_above_hull_meV_per_atom": 31, "magnetic_order": "antiferromagnetic", "kind_of_order_is_decided_in_this_method": false}, "notes_on_the_results": {"notes": ["The plasma frequency is 3.40 eV along b, 2.69 along c and 2.50 along a, with a root mean square of 2.89. On their own k-mesh, these sums have 0.31 states per eV and atom at the Fermi level.", "The resistivity times λ is 18.7 × 10⁻¹⁶ Ω m² along b, 25.7 along c and 30.5 along a, with a harmonic mean of 24.0.", "The remaining notes are on the crystal's structure and ground state.", "The magnetic order is undecided, since the lowest states are too close to rank with confidence."]}, "run_times": {"this_property": ["r²SCAN single point with band energies, 23 runs (16 atoms, 448 k-points, spin-polarised): from 35 s (bands at 105 k-points) to 77 s (bands at 489 k-points) on 16 vCPUs (AMD EPYC), summing to 23 min.", "BoltzTraP2, band interpolation and Boltzmann transport, 4 runs (16 atoms, 12 bands): from 3 s (287 irreducible k-points) to 17 s (1,958 irreducible k-points) on 4 vCPUs (Intel Xeon), summing to 31 s.", "BoltzTraP2, band interpolation and Boltzmann transport (16 atoms, 12 bands, 5,263 irreducible k-points): 57 s on 32 vCPUs (AMD EPYC).", "Together these used 6.6 vCPU-hours."]}}